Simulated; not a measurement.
{"property": "capture of carriers at a defect's level", "host": "wurtzite ZnO", "formula": "ZnO", "space_group": "P6_3mc", "defect": "In on a site of Zn next to Sn on a site of Zn", "symbol": "In_Zn–Sn_Zn", "level": "(+2/+1)", "series": ["Capture at the levels of In_Zn–Sn_Zn in wurtzite ZnO", "Capture at the (+2/+1) level of In_Zn in wurtzite ZnO, alone and with a neighbouring defect", "Capture at the (+2/+1) level of Sn_Zn in wurtzite ZnO, alone and with a neighbouring defect"], "method": "Every value is calculated by DFT, and not measured, in our plane-wave PAW DFT code. Each is under its method's name: the screened hybrid HSE06; DD-r²SCAN, which is r²SCAN with a share of 1/ε∞ = 0.229 of unscreened exact exchange; the middle-range hybrid HISS; or plain r²SCAN, whose gap is too narrow. The cell has 140 sites, on r²SCAN's lattice, with one mean-value k-point and smooth cutoffs centred on 510 eV (HSE06 and HISS) and 540 eV (DD-r²SCAN and r²SCAN). Each charge's start came from a search of many sites, shapes and spins in r²SCAN and HSE06, on an earlier build. HSE06 relaxed those starts. To find two states that a downhill path joins, one charge's structure is then given the other charge and relaxed. Each method relaxed both states at those spins, and followed each along the line through the minima, with closed shells kept unpolarised. Lower electronic states were searched for at both minima's structures, and not at the other points. The points take a looser SCF tolerance than the default, which moved a test's energy by under 0.2 meV. Where the carrier leaves its orbital on the defect, the difference of the two curves is extended as a straight line. Levels have Kumagai and Oba's correction (Phys. Rev. B 89, 195205), and count from that method's own band edges. The ions beyond the cell are added, as a second vibration that a point charge displaces, to the relaxation energies, Huang–Rhys factors, light, barriers and cross-sections. Cross-sections follow Alkauskas, Yan and Van de Walle (Phys. Rev. B 90, 075202), on each method's anharmonic curves. All take HSE06's electron–phonon coupling with the bands within 26 meV of the edge, uncorrected for the cell's charge, and a point charge's Sommerfeld factor at HSE06's harmonic mean mass. That analysis is by our own code. There is no spin–orbit coupling, dispersion term, vibrational entropy or narrowing of the gap by vibrations.", "lab_check": {"result": "This kind missed most of the marks that were set before it was compared with measurements. Only its levels passed. The figures are HSE06's, mostly for Si, Ge and GaN, and no gate oxide or silicon nitride was checked.", "levels": "Passed in HSE06 and DD-r²SCAN, and missed in the other two. 55 of 57 were found, and missed by 0.13 eV on average (10% of the gap), and by up to 0.67. DD-r²SCAN's missed by 0.13, HISS's by 0.18 and r²SCAN's by 0.28. Differences within a host missed by 0.14 eV, which is 90% of their mean size, though those over 0.2 eV had the right sign in 93% of pairs. The only three in oxides (Ga₂O₃ and ZnO) were all about 0.4 eV too shallow (34 to 71% of their depth). HSE06's gaps of GaN and AlN are 8% too narrow, and the other hybrids' 5 to 16% too wide. Oxides' gaps may be further off.", "relaxation_energies": "Missed. 20 were too large by 0.17 eV on average (53% of the measured mean), as an offset and not a factor, and the other hybrids' were larger still. In GaN about 0.07 eV of that comes from how the measured ones are defined. Changes within a host were good to 28%, and those over 0.1 eV had the right sign in 96% of pairs. Ten phonon energies were 37% too low, largely as they leave out the ions beyond the cell.", "light": "Missed. All 16 energies were too low, by 0.45 eV on average (17%; DD-r²SCAN's missed by 12% and HISS's by 11%) and by up to 1.3 in ZnO, though changes over 0.2 eV within a host all had the right sign. Ten widths in GaN were within 11% on average, but their order was unreliable.", "cross_sections": "Missed badly. 30 of 44 got a value. The 16 that release under three times their relaxation energy were off by a median factor of 10, and by up to 10⁵. The other 14 were off by a median factor of about 6,000, and by up to 10¹⁰ or more, nearly all too low, as were all 7 at attractive centres.", "barriers": "Missed. The cross-sections' own had a value for only 11, which missed by 0.02 eV on average, or as much as their size. Of the 16 classical barriers on the curves, 8 were under 0.1 eV, and the rest were 0.12 to 2.3 eV. So a high barrier or a small cross-section here doesn't show that the real capture is slow."}, "known_error": "A random sample, of 69 levels of 25 defects, was repeated in HSE06 in a cell about twice as large, at one k-point. In gaps over 2 eV the levels moved by 0.3% of the gap on average, the relaxation energies by 1.5% of their mean and the barriers by 5% of theirs. In narrower gaps those were 1.3%, 7% and 27%, the last mostly in a few cases. Cross-sections typically moved under twofold, but at worst by over 10⁵ (in Ge). By the later, fuller set of those repeats, about one in nine distances between the minima, and one in seven Huang–Rhys factors, moved by 10% or more. Searching 26 crossings in all coordinates changed their barriers by about 20% of their mean, and lowered 5 by over 0.1 eV. In a small cell, VASP's HSE06 repeated 172 sums of the two relaxation energies to 0.3% of their mean in the wider gaps, and to 0.5% in the narrower. In one more it ended in another electronic state, and was 55% higher. A barrier that rests on an extended curve is rough. Searching 61 defects again, with three times the random moves, found a lower state at 7 of their 183 stable charges (4%).", "definitions": "Q is the mass-weighted distance along the straight line from the higher charge's minimum (x = 0) to the lower's (x = 1). A charge's relaxation energy is its energy at the other's structure above its own minimum. Its phonon energy is from the cell's curvature along Q about that minimum, and its Huang–Rhys factor counts the phonons in its relaxation. A barrier on the curves is the least classical energy at which the two states meet, with the carrier at its band's edge. Tunnelling or a crossing off the line can make a real activation energy far lower, and a repulsive centre's field adds to it. Marcus's is (released − λ)²/4λ, for the mean relaxation energy λ, where the two are within twofold. A capture is inverted if it releases more than the final charge's relaxation energy. Light's energies are vertical ones, between the level and that band's edge. They're given where they lie in the gap and both charges keep the carrier on the defect, and don't show that it glows. A width is at half height, for a Gaussian. It takes one vibration along the line for all those in the cell, and so is narrower than they would give wherever soft and stiff ones both take part. A cross-section is for direct capture by many phonons alone, into one final structure, and is the coefficient over √(3kT/m), with the density-of-states mass. It leaves out capture through excited or hydrogen-like states, other vibrations, Auger capture and light, so a real one can be far larger. The carrier is taken to be in its band, though many oxides trap holes by themselves. A host's atom between the sites, with an empty site beside it, has sometimes just swung aside by about 1 Å, with its bonds whole. A small v is a vacancy.", "notes_with_values_in_HSE06_unless_they_name_another_method": ["Some of these results are doubtful; see the notes after them."], "band_gap_eV": {"HSE06": 2.54, "DD-r²SCAN": 3.35, "HISS": 3.46, "r²SCAN": 1.26}, "level_above_valence_band_eV": {"HSE06": 1.95, "DD-r²SCAN": 2.41, "HISS": 2.53, "r²SCAN": 1.04}, "distance_between_the_minima_u½Å": {"HSE06": 4.1, "DD-r²SCAN": 3.63, "HISS": 3.47, "r²SCAN": 4.03}, "longest_move_of_an_atom_Å": {"HSE06": 0.32, "DD-r²SCAN": 0.3, "HISS": 0.39, "r²SCAN": 0.29}, "part_of_each_relaxation_energy_from_ions_beyond_the_cell_eV": 0.21, "states": [{"charge": 2, "net_spin_μB": 1, "structure_in_HSE06": "One In lies on a 4-fold site of Zn, with 4 O at 2.03 to 2.10 Å. One Sn lies on a 4-fold site of Zn, with 4 O at 1.99 to 2.04 Å. Those two atoms are 3.32 Å apart.", "relaxation_energy_eV": {"HSE06": 0.79, "DD-r²SCAN": 0.85, "HISS": 1.08, "r²SCAN": 0.58}, "phonon_energy_meV": {"HSE06": 14, "DD-r²SCAN": 15, "HISS": 21, "r²SCAN": 15}, "Huang_Rhys_factor": {"HSE06": 43.0, "DD-r²SCAN": 47.0, "HISS": 44.0, "r²SCAN": 27.0}}, {"charge": 1, "net_spin_μB": 0, "structure_in_HSE06": "One In lies on a 4-fold site of Zn, with 4 O at 2.06 to 2.10 Å. One Sn lies on a 4-fold site of Zn, with 4 O at 2.05 to 2.22 Å. Those two atoms are 2.97 Å apart.", "relaxation_is_a_rough_one_from_an_extended_curve_in": "HSE06, DD-r²SCAN, HISS and r²SCAN", "relaxation_energy_eV": {"HSE06": 0.5, "DD-r²SCAN": 0.58, "HISS": 0.72, "r²SCAN": 0.38}, "phonon_energy_meV": {"HSE06": 18, "DD-r²SCAN": 21, "HISS": 24, "r²SCAN": 13}, "Huang_Rhys_factor": {"HSE06": 19.0, "DD-r²SCAN": 21.0, "HISS": 24.0, "r²SCAN": 16.0}}], "electron_capture": {"reaction": "In_Zn–Sn_Zn(+2) + e⁻ → In_Zn–Sn_Zn(+1)", "centre": "attractive", "energy_released_eV": {"HSE06": 0.59, "DD-r²SCAN": 0.94, "HISS": 0.93, "r²SCAN": 0.22}, "barrier_rests_on_an_extended_curve_in": "HSE06, DD-r²SCAN, HISS and r²SCAN", "barrier_on_the_curves_eV": {"HSE06": 0.01, "DD-r²SCAN": 0.05, "HISS": 0.02, "r²SCAN": 0.02}, "Marcus's_barrier_eV": {"HSE06": 0.0, "DD-r²SCAN": 0.02, "HISS": 0.0, "r²SCAN": 0.03}, "absorbed_light_that_frees_the_carrier_eV": {"HSE06": 1.38, "DD-r²SCAN": 1.79, "HISS": 2.01, "r²SCAN": 0.8}, "doubts_on_the_cross_section": "A value over 1.7e-13 cm² passes what s-wave scattering allows at 300 K, so it only shows that the capture is very fast.", "direct_multiphonon_cross_section_at_300_K_cm²": {"HSE06": 1.7e-11, "DD-r²SCAN": 3.7e-12, "HISS": 7.9e-12, "r²SCAN": 1e-11}, "its_range_among_the_hybrids_in_decades": 0.7, "in_HSE06": {"coupling_eV_per_u½Å": 0.19, "coupling_taken_at": "In_Zn–Sn_Zn(+1)", "Sommerfeld_factor_at_300_K": 18.0, "coefficient_at_300_K_cm³_per_s": 0.00039, "cross_section_cm²": {"150 K": 3.3e-11, "450 K": 1.1e-11}, "its_activation_energy_near_300_K_eV": -0.03}}, "hole_capture": {"reaction": "In_Zn–Sn_Zn(+1) + h⁺ → In_Zn–Sn_Zn(+2)", "centre": "repulsive", "energy_released_eV": {"HSE06": 1.95, "DD-r²SCAN": 2.41, "HISS": 2.53, "r²SCAN": 1.04}, "barrier_on_the_curves_eV": {"r²SCAN": 0.06}, "Marcus's_barrier_eV": {"HSE06": 0.67, "DD-r²SCAN": 1.01, "HISS": 0.74, "r²SCAN": 0.16}, "emitted_light_eV": {"HSE06": 1.17, "DD-r²SCAN": 1.56, "HISS": 1.45, "r²SCAN": 0.46}, "its_width_at_0_K_eV": {"HSE06": 0.4, "DD-r²SCAN": 0.42, "HISS": 0.46, "r²SCAN": 0.36}, "direct_multiphonon_cross_section_at_300_K_cm²": {"HSE06": 3.1e-24, "DD-r²SCAN": "under 1e-24", "HISS": "under 1e-24", "r²SCAN": 7.1e-21}, "in_HSE06": {"coupling_eV_per_u½Å": 0.0035, "coupling_taken_at": "In_Zn–Sn_Zn(+1)", "Sommerfeld_factor_at_300_K": 0.0015, "coefficient_at_300_K_cm³_per_s": 2.7e-17, "cross_section_cm²": {"150 K": "under 1e-24", "450 K": 7.6e-23}, "its_activation_energy_near_300_K_eV": 0.21}}, "agreement_between_methods": {"the_level_lies": {"in the gap's upper half": "HSE06, DD-r²SCAN, HISS and r²SCAN"}, "the_lower_barrier_on_the_curves_is": {"the electron's": "HSE06, DD-r²SCAN and HISS", "neither, within 0.05 eV or both too high": "r²SCAN"}, "the_electron's_capture_is": {"inverted": "HSE06, DD-r²SCAN and HISS", "not inverted": "r²SCAN"}, "the_hole's_capture_is": {"inverted": "HSE06, DD-r²SCAN, HISS and r²SCAN"}, "range_of_λ_among_the_hybrids_as_percent_of_its_mean": 35}, "atoms_in_HSE06": {"orbital_that_takes_the_carrier": "By Löwdin's projections at x = 0.5 and one k-point, which can make like atoms differ, it has 21% on Sn1 (mostly s), 10% on O5 (mostly p), 7% on In1 (mostly s), 7% on O2 (mostly p) and 6% on O3 (mostly p), and 11% on the half of the atoms that is furthest from the defect.", "bonds_and_near_distances_that_change_most_Å_from_+2_to_+1": ["O5–Sn1 2.042 → 2.219", "Zn2–O5 2.087 → 1.974", "O5–Zn3 2.065 → 1.959", "O3–Sn1 2.020 → 2.111", "O2–Sn1 2.012 → 2.100", "O3–Zn1 2.046 → 1.971"], "columns": "atom | place at x = 0, in Å from the defect's middle | move to x = 1, in Å | moments at x = 0 and 1, in μB | Bader charges likewise", "nearest_atoms": ["In1 | -1.66 0.00 -0.01 | 0.13 0.02 0.00 | 0.05 0.00 | 1.82 1.75", "Sn1 | 1.66 0.00 0.01 | -0.23 -0.06 0.06 | 0.19 0.00 | 2.15 1.68", "O1 | 3.29 0.96 -0.61 | -0.14 -0.08 0.06 | 0.06 0.00 | -1.30 -1.31", "O2 | 1.66 -1.91 -0.64 | 0.08 -0.09 -0.05 | 0.08 0.00 | -1.30 -1.31", "O3 | 1.65 0.02 2.02 | 0.07 0.00 0.13 | 0.07 0.00 | -1.30 -1.32", "O4 | -3.31 1.00 -0.64 | 0.05 -0.03 0.03 | 0.01 0.00 | -1.29 -1.30", "O5 | 0.04 1.04 -0.67 | -0.12 0.24 -0.17 | 0.08 0.00 | -1.30 -1.31", "O6 | -1.60 -1.94 -0.64 | -0.01 0.00 -0.02 | 0.02 0.00 | -1.29 -1.30", "O7 | -1.59 0.02 2.05 | -0.01 0.01 0.03 | 0.01 0.00 | -1.30 -1.30", "Zn1 | 3.33 0.99 2.69 | 0.02 0.00 0.02 | 0.01 0.00 | 1.30 1.30", "Zn2 | 0.02 1.00 -2.75 | -0.01 0.03 -0.04 | 0.01 0.00 | 1.30 1.30", "Zn3 | 0.02 2.98 0.05 | -0.02 0.05 -0.01 | 0.01 0.00 | 1.30 1.29"]}, "curves_in_HSE06": {"columns": "x | Q in u½Å | the cell's energy in eV above its own minimum, of In_Zn–Sn_Zn(+2) | of In_Zn–Sn_Zn(+1). Brackets mark a point that the curve leaves out, as one charge's electrons are changing their state there or before it, and a dash one that wasn't obtained.", "points": ["-1.79 | -7.35 | 2.607 | (3.055)", "-1.38 | -5.66 | 1.414 | (1.859)", "-1.00 | -4.11 | 0.658 | (1.089)", "-0.59 | -2.43 | 0.189 | (0.582)", "0.00 | 0.00 | 0.000 | (0.264)", "0.25 | 1.03 | 0.024 | 0.186", "0.50 | 2.05 | 0.108 | 0.107", "0.75 | 3.08 | 0.282 | 0.034", "1.00 | 4.10 | 0.576 | 0.000", "1.54 | 6.31 | 1.688 | 0.270", "1.78 | 7.29 | 2.396 | 0.622", "2.11 | 8.67 | 3.607 | 1.417", "2.45 | 10.07 | (5.064) | 2.615"]}, "host_crystal": {"primitive_cell_Å": ["3.2354 0.0000 0.0000", "-1.6177 2.8020 0.0000", "0.0000 0.0000 5.2115"], "supercell_matrix": [[2, 4, -1], [1, -3, -1], [-4, -3, -1]], "nearest_image_Å": 12.4, "means_over_directions_in_r²SCAN": {"optical_permittivity": 4.36, "static_permittivity": 9.08, "mean_longitudinal_optical_phonon_meV": 70}, "masses_of_one_band_and_valley_in_HSE06": {"electron": {"density_of_states": 0.25, "harmonic_mean": 0.25}, "hole": {"density_of_states": 1.7, "harmonic_mean": 0.7}}}, "notes_on_the_results": {"notes_with_values_in_HSE06_unless_they_name_another_method": ["In the search for starts this pair at +2 lay above its separated parts at every Fermi level, so there it isn't bound, and would last only while they can't move."]}, "run_times": ["HSE06 relaxation and search for lower electronic states in our DFT code, 3 runs (140 atoms): 23 to 27 s each on one H100.", "HSE06 in our DFT code: both charges' relaxations, the points of both curves, and the searches for lower electronic states (140 atoms): 179 s on one H100.", "HSE06 relaxation of the perfect supercell, and band edges in the primitive cell, in our DFT code (140 atoms): 13 s on one H200.", "HSE06 electron–phonon couplings with the band edges in our DFT code (140 atoms): 107 s on one H100.", "DD-r²SCAN in our DFT code: both charges' relaxations, the points of both curves, and the searches for lower electronic states (140 atoms): 238 s on one H100.", "DD-r²SCAN relaxation of the perfect supercell, and band edges in the primitive cell, in our DFT code (140 atoms): 17 s on one H200.", "HISS in our DFT code: both charges' relaxations, the points of both curves, and the searches for lower electronic states (140 atoms): 212 s on one H100.", "HISS relaxation of the perfect supercell, and band edges in the primitive cell, in our DFT code (140 atoms): 26 s on one H200.", "r²SCAN in our DFT code: both charges' relaxations, the points of both curves, and the searches for lower electronic states (140 atoms): 698 s on 32 vCPUs (AMD EPYC 9755).", "r²SCAN relaxation of the perfect supercell, and band edges in the primitive cell, in our DFT code (140 atoms): 12 s on 32 vCPUs (AMD EPYC)."]}